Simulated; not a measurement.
{"formula": "Fe3Ga", "space_group": "Fm-3m", "property": "the elastic constants, and the bulk, shear and Young's moduli", "method": {"name": "small strains, starting from the crystal as relaxed in r²SCAN", "program": "our DFT code", "run_in": "r²SCAN", "as_run": ["Our DFT code strained the relaxed crystal, in r²SCAN."], "in_general": "The cell is strained slightly along each independent direction, its atoms are relaxed, and the elastic constants are read from the stresses, in the ground state's own method and magnetic order. The moduli are Hill's means for a dense polycrystal at 0 K. They say how a perfect crystal gives at first, and nothing of when it yields or breaks. Our DFT code, VASP or ABINIT gives the forces and stresses, and our own scripts fit the constants to them. Outside our DFT code they also relax the atoms, and they correct VASP's stress for its cutoff.", "caveats": ["Fe–Ga crystals of this composition are usually body-centred cubic, and only partly ordered. This is their fully ordered form, in Fm-3m, with the same cubic axes."]}, "notes": ["Our DFT code strained the relaxed crystal, in r²SCAN."], "caution": "Some of these results are doubtful; see the notes after them.", "values": {"bulk_modulus_in_GPa": null, "shear_modulus_in_GPa": null, "Young's_modulus_in_GPa": null}, "structure": {"cell": {"a": 5.794}, "sites": [["Fe", "4a", 0, 0, 0], ["Fe", "8c", 0.25, 0.25, 0.25], ["Ga", "4b", 0.5, 0.5, 0.5]], "relaxed_in": "r²SCAN", "starting_structure": "a calculated one from the Materials Project"}, "notes_on_the_results": {"notes": ["Stiffness: no reliable result. A strained cell lies 1.8 meV per atom lower than it would if its stress were linear in the strain, so the stresses give no reliable elastic constants. That can happen where a strain lets an open shell's orbitals or spins settle into another state, or where the crystal is near an instability.", "A linear fit to the stresses all the same gives, in GPa, C₁₁ = 41.6, C₁₂ = 215, C₄₄ = 72.4 (atoms relaxed under strains of about 2%). By those the crystal would be mechanically unstable. These numbers may be far off, and don't count as results."]}, "run_times": {"this_calculation": ["Our DFT code, r²SCAN relaxation in a fixed cell for the elastic constants, 3 runs (4 atoms, 18×18×18 k-mesh, spin-polarised): from 17 s (1 step) to 2.1 min (3 steps) on 16 vCPUs, summing to 3.9 min."]}}